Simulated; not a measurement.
{"formula": "BaLu2Se4", "space_group": "Pnma", "property": "relaxed structure and formation energy", "method": {"name": "r²SCAN+rVV10", "program": "dft", "known_error": "On compounds with a large volume per atom in our tests, it missed measured formation enthalpies by 0.06 eV per atom and volumes by 1.7% on average. Its competing phases and elements may have used any of our builds. Put on one zero, their energies agreed within 0.13 meV per atom in nine of ten, but about one magnetic run in fifty ended in another state."}, "notes": ["A learned potential took the relaxation's first steps, and DFT finished it. No distortion of lower symmetry was looked for, except any that an order of spins or orbitals brings, so the crystal may be unstable against one.", "The hull is built from a list of measured and predicted phases of these elements, in the same method. Most of those were relaxed by a learned potential and then loosely by DFT, which in a few left the potential's cell as it was.", "A label such as Lu1 counts that element's sites, in the structure's order.", "The formation energy is relative to bcc Ba, hcp Lu (ferromagnetic in r²SCAN+rVV10, unlike the real metal; the moments lower that metal by about 25 meV per Lu atom) and trigonal Se.", "The gap in r²SCAN+rVV10 is typically 20 to 30% too narrow, by our tests."], "values": {"formation_energy_eV_per_atom": -2.249, "energy_above_hull_meV_per_atom": 0, "cohesive_energy_eV_per_atom": 5.42, "band_gap_eV": 1.62, "gap_is_direct": true, "least_direct_gap_eV": 1.62, "density_g_per_cm3": 6.94, "volume_Å3_per_atom": 27.44, "magnetic_order": "none", "dimensions_of_bonding": 3, "is_polar": false, "nearest_neighbours_Å": {"Lu–Se": 2.76, "Ba–Se": 3.27}, "neighbours": {"Ba": "8 Se at 3.27 to 3.44 Å", "Lu1 and Lu2": "6 Se at 2.76 to 2.85 Å [LuSe₆ octahedron, angles 84 to 101°]", "Se1, Se3 and Se4": "3 Lu at 2.76 to 2.82 Å and 2 Ba at 3.27 to 3.44 Å", "Se2": "3 Lu (2 at 2.83 and 1 at 2.85 Å) and 2 Ba at 3.36 Å"}, "lowest_mixture_of_other_formulas": [{"formula": "Lu2Se3", "space_group": "Fddd", "share_of_atoms": 0.714, "formation_energy_eV_per_atom": -2.095, "structure_is_from": "the Materials Project"}, {"formula": "BaSe", "space_group": "Fm-3m", "share_of_atoms": 0.286, "formation_energy_eV_per_atom": -2.395, "structure_is_from": "the Materials Project"}], "energy_above_that_mixture_meV_per_atom": -68}, "measured": ["Measured at an unlisted temperature: a = 12.613 Å, b = 4.109 Å and c = 14.877 Å (Schurz and Schleid, Crystals, 2011; COD 1508409). The relaxed volume is 0.4% smaller. In the measured cell, the relaxed fractional coordinates put every atom within 0.02 Å of its measured place.", "Measured: density 6.97 g/cm³ (CaFe2O4 type, X-ray).", "Measured: volume 27.54 Å³/atom (293 K, diffraction)."], "structure": {"cell": {"a": 12.615, "b": 4.099, "c": 14.857}, "sites": [["Ba", "4c", 0.2396, 0.25, 0.1661], ["Lu", "4c", 0.0618, 0.25, 0.3914], ["Lu", "4c", 0.0797, 0.25, 0.901], ["Se", "4c", 0.0859, 0.25, 0.5759], ["Se", "4c", 0.2947, 0.25, 0.8426], ["Se", "4c", 0.3761, 0.25, 0.5252], ["Se", "4c", 0.4745, 0.25, 0.2834]], "relaxed_in": "r²SCAN+rVV10", "before_relaxation": {"source": "a measured one from the Crystallography Open Database", "space_group": "Pnma", "cell": {"a": 12.613, "b": 4.109, "c": 14.877}, "sites": [["Ba", "4c", 0.2399, 0.25, 0.1656], ["Lu", "4c", 0.0625, 0.25, 0.3913], ["Lu", "4c", 0.0798, 0.25, 0.9008], ["Se", "4c", 0.0859, 0.25, 0.576], ["Se", "4c", 0.2943, 0.25, 0.8413], ["Se", "4c", 0.3754, 0.25, 0.5252], ["Se", "4c", 0.4749, 0.25, 0.2834]]}}, "notes_on_the_results": {"notes": ["Through its 8 Se, Ba shares faces with 2 Ba and 2 Lu, edges with 5 Lu, and corners with 2 Ba and 8 Lu. Through its 6 Se, Lu1 shares faces with 2 Ba, edges with 4 Lu, and corners with 6 Ba and 4 Lu (Lu–Se–Lu 122 to 132°). Through its 6 Se, Lu2 shares edges with 5 Ba and 4 Lu, and corners with 2 Ba and 4 Lu (Lu–Se–Lu 122 to 132°).", "Learned potentials relaxed some other structures of this formula and put them higher, and DFT didn't calculate them. The nearest are in space groups I4_1/amd and Fd-3m, and are estimated to lie about 140 and 185 meV per atom higher.", "The relaxed crystal is itself among the listed phases, one from the Materials Project, and the Materials Project or the COD lists a sample in its space group.", "No moments survive from a start with parallel spins.", "The band gap is direct, at Γ."]}, "run_times": {"relaxation_and_ground_state": ["r²SCAN+rVV10 single point (28 atoms, 12 k-points, spin-polarised): 23 s on 16 vCPUs (AMD EPYC).", "r²SCAN+rVV10 single point (28 atoms, 60 k-points): 37 s on 4 vCPUs (AMD EPYC 9R45).", "r²SCAN+rVV10 relaxation (28 atoms, 12 k-points, 5 steps): 26 s on 16 vCPUs (AMD EPYC).", "r²SCAN+rVV10 single point with band energies (28 atoms, 12 k-points, bands at 45 k-points): 26 s on 16 vCPUs (AMD EPYC).", "r²SCAN+rVV10 single point with band energies (28 atoms, 12 k-points, bands at 4 k-points): 26 s on 4 vCPUs (AMD EPYC 9R45).", "Together these used 24 vCPU-minutes."]}}